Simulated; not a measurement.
{"formula": "GdPd3", "space_group": "Pm-3m", "property": "relaxed structure and ground state", "method": {"name": "r²SCAN+rVV10", "program": "dft", "in_general": "The crystal is relaxed with density functional theory in a plane-wave PAW code, using r²SCAN+rVV10, with spin. That is r²SCAN, a meta-GGA functional, with the nonlocal rVV10 term for dispersion forces. DFT starts from a learned potential's guess (PET-MAD or PET-OMat) where that lies near the starting structure, and from the starting structure too where the guess goes far. A few collinear magnetic orders are tried wherever a moment survives, and the relaxation keeps the starting symmetry unless such an order lowers it. All this is at 0 K, for perfectly ordered crystals, without zero-point energy, spin–orbit coupling or a Hubbard U."}, "caution": "Some of these results are doubtful; see the notes after them.", "values": {"volume_Å3_per_atom": 17.14, "density_g_per_cm3": 11.54, "formation_energy_eV_per_atom": -0.857, "cohesive_energy_eV_per_atom": 5.26, "band_gap_eV": 0.0, "magnetic_order": "antiferromagnetic", "net_spin_moment_μB_per_formula_unit": 0.0, "largest_atomic_spin_moment_μB": 7.01}, "structure": {"cell": {"a": 4.093}, "sites": [["Gd", "1a", 0, 0, 0], ["Pd", "3c", 0, 0.5, 0.5]], "relaxed_in": "r²SCAN+rVV10", "starting_structure": "a measured one from the Crystallography Open Database", "before_relaxation": {"space_group": "Pm-3m", "cell": {"a": 4.08}, "sites": [["Gd", "1a", 0, 0, 0], ["Pd", "3c", 0, 0.5, 0.5]]}}, "measured": ["Measured at an unlisted temperature: a = 4.080 Å (Pramana, Journal of Physics 22, 329, 1984; COD 1522422). The relaxed volume is 1.0% larger."], "notes_on_the_results": {"notes": ["Relaxed GdPd₃: space group Pm-3m, 4 atoms in the primitive cell, 17.14 Å³ per atom, 11.54 g/cm³", "Neighbours: Gd has 12 Pd at 2.89 Å [cuboctahedron]. Pd has 4 Gd at 2.89 Å and 8 Pd at 2.89 Å [cuboctahedron].", "Formation energy: −0.857 eV per atom, from ferromagnetic hcp Gd (space group P6_3/mmc) and fcc Pd (space group Fm-3m, ferromagnetic in r²SCAN+rVV10, unlike the real metal; the moments lower it by about 10 meV per atom).", "Magnetism: undecided, since the lowest states are too close to rank with confidence. One has a net moment of 7.1 μB per formula unit, and the results here are for another, which is antiferromagnetic, with no net moment. Spins are opposed in 2/3 of the Gd–Gd pairs at 4.09 Å and in 2/3 at 5.79 Å. The spins form alternating (110) layers, 2.9 Å apart. The moments within atomic spheres, whose radii are about 0.4 of each atom's shortest bond and so grow with it, are Gd ±7.01 μB.", "This is the lowest state found from four collinear starts. On the structure relaxed from parallel spins, rougher runs with fewer k-points give the states these energies in meV per Gd, by the share of Gd–Gd pairs that are opposed: parallel, 0; this order (2/3 at 4.09 Å), +1.5; all at 4.09 Å, +1.6; 1/3 at 4.09 Å, +6.5. With the full k-points, and relaxed only where that promised a gain, this state lies 0.8 meV per Gd below parallel spins. Relaxing this order promised next to no gain, so its structure is the one to which the parallel start relaxed.", "Band gap (r²SCAN+rVV10): none, so it is a metal. Its electrons could fill whole bands, but these overlap the next by at least 1.55 eV. The density of states at the Fermi level, averaged over about 0.1 eV, is 0.27 per eV per atom."]}, "run_times": {"this_calculation": ["r²SCAN+rVV10 single point, 6 runs (spin-polarised): from 5 s (4 atoms, 432 k-points, light settings) to 9 s (8 atoms, 250 k-points, light settings) on 4 vCPUs (AMD EPYC), summing to 41 s.", "r²SCAN+rVV10 single point (8 atoms, 1,728 k-points, spin-polarised): 17 s on 16 vCPUs (Intel Xeon).", "r²SCAN+rVV10 relaxation (4 atoms, 9×9×9 k-mesh, spin-polarised, 5 steps): 10 s on 4 vCPUs (AMD EPYC).", "r²SCAN+rVV10 relaxation (4 atoms, 3,456 k-points, spin-polarised, 5 steps): 5 s on 16 vCPUs (AMD EPYC).", "r²SCAN+rVV10 single point with band energies (8 atoms, 1,728 k-points, bands at 163 k-points, spin-polarised): 27 s on 16 vCPUs (Intel Xeon).", "Together these used 16 vCPU-minutes."]}}